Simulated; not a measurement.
{"formula": "AcFeTcO6", "space_group": "P312", "property": "effective masses", "method": {"name": "r²SCAN+U without spin–orbit coupling or phonons, as the bare bands' conductivity masses, averaged over each edge's carriers at 300 K", "program": "The DFT code and BoltzTraP2 26.3.1"}, "notes": ["A carrier's mass is the harmonic mean over directions.", "The distance to the next band is the least at one k-point, among the states within 0.1 eV of the edge.", "Spin–orbit coupling on its heavy atoms can change the masses markedly.", "The moments are held in their order, which a real crystal may have lost at 300 K. Another order, even of nearly the same energy, can halve or double a heavy mass.", "Values are capped at 50 mₑ. A heavier mass is only rough, and the interpolation's noise can make it far too light.", "These masses can depend strongly on the U, and with the same U two codes differed by a quarter in one of our tests. Real carriers in such a crystal may hop as small polarons, which are left out.", "The remaining notes are on the crystal's structure and ground state.", "r²SCAN+U can choose the wrong magnetic order, or give one to a crystal that really has none."], "caution": "Some of these results are doubtful; see the notes after them.", "structure": {"cell": {"a": 5.225, "c": 5.272}, "sites": [["Fe", "1a", 0, 0, 0], ["Ac", "1d", "1/3", "2/3", 0.5], ["Tc", "1e", "2/3", "1/3", 0], ["O", "6l", 0.3464, 0.0578, 0.7936]], "relaxed_in": "r²SCAN+U (U = 2.5 eV on Fe)", "starting_structure": "a calculated one from the Alexandria database"}, "values": {"electron_mass_mₑ": 4.7, "electron_masses_by_direction_mₑ": {"in the ab plane": 3.3, "along c": 29}, "electron_density_of_states_mass_mₑ": 5.9, "effective_density_of_conduction_states_at_300_K_per_cm3": 3.6e+20, "distance_to_the_next_conduction_band_of_its_spin_eV": 0.14, "hole_mass_mₑ": 4.7, "hole_masses_by_direction_mₑ": {"in the ab plane": 3.2, "along c": "over 50"}, "hole_density_of_states_mass_mₑ": 6.5, "effective_density_of_valence_states_at_300_K_per_cm3": 4.2e+20, "distance_to_the_next_valence_band_of_its_spin_eV": 0.92}, "ground_state": {"method": "r²SCAN+U", "program": "dft", "energy_above_hull_meV_per_atom": 62, "magnetic_order": "antiferromagnetic"}, "notes_on_the_results": {"notes": ["Holes: 3.21 mₑ in the ab plane and 83 along c, with a harmonic mean of 4.73. Their density-of-states mass, with all bands and valleys, is 6.49 mₑ. At the edge's own wavevector, the next band of its spin lies 1.01 eV lower. Among the states within 0.1 eV of the edge, that vertical distance falls to about 0.92 eV.", "The gap of these bands, 0.18 eV, is well under HSE06's, 1.40, but HSE06 can overstate the gaps of such compounds, so either may be the nearer.", "The real crystal may be a metal, without these band edges.", "The magnetic cell is twice as large as the crystal's primitive cell. That folds the bands, so the next band can be the same one, brought from another wavevector.", "The remaining notes are on the crystal's structure and ground state.", "The crystal has moments on Tc, which has no U, and in our tests on such compounds so narrow a gap in r²SCAN+U was typically a seventh of HSE06's."], "on_the_method": {"known_error": "We have no test on magnets or on bands as narrow as its electrons' and holes', whose masses depend strongly on the functional and the U, and whose real carriers often hop as small polarons."}}, "run_times": {"this_property": ["r²SCAN+U single point with band energies, 6 runs (18 atoms, 500 k-points, spin-polarised): from 35 s (bands at 7 k-points) to 2.3 min (bands at 320 k-points) on 16 vCPUs (Intel Xeon), summing to 7.8 min.", "BoltzTraP2, band interpolation and Boltzmann transport (18 atoms, 6 bands, 145 irreducible k-points): 5 s on 4 vCPUs (Intel Xeon).", "Together these used 2.1 vCPU-hours."]}}